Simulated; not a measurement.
{"formula": "Y2CSe", "space_group": "R-3m", "property": "relaxed structure and formation energy", "method": {"name": "r²SCAN", "program": "dft", "known_error": "On compounds other than oxides and halides in our tests, it missed measured formation enthalpies by 0.06 eV per atom and volumes by 1.6% on average. Its competing phases and elements may have used one too. Put on one zero, their energies agreed within 0.13 meV per atom in nine of ten, but about one magnetic run in fifty ended in another state."}, "notes": ["A learned potential took the relaxation's first steps, and DFT finished it. No distortion of lower symmetry was looked for, except any that an order of spins or orbitals brings, so the crystal may be unstable against one.", "The hull is built from a list of measured and predicted phases of these elements, in the same method. Most of those were relaxed by a learned potential and then loosely by DFT, which in a few left the potential's cell as it was.", "In our tests the cohesive energies of 22 transition metals missed by 0.4 eV per atom on average, and a compound carries its elements' errors in proportion.", "The formation energy is relative to hcp Y (ferromagnetic in r²SCAN, unlike the real metal; the moments lower that metal by about 40 meV per Y atom), graphite and trigonal Se.", "Our list of phases has no other structure of this formula, so none was compared."], "caution": "Some of these results are doubtful; see the notes after them.", "values": {"formation_energy_eV_per_atom": -1.41, "energy_above_hull_meV_per_atom": 0, "cohesive_energy_eV_per_atom": 6.01, "band_gap_eV": 0.1, "gap_is_direct": false, "least_direct_gap_eV": 0.49, "density_g_per_cm3": 5.52, "volume_Å3_per_atom": 20.21, "magnetic_order": "none", "dimensions_of_bonding": 3, "is_polar": false, "nearest_neighbours_Å": {"Y–C": 2.55, "Y–Se": 2.92}, "neighbours": {"Y": "3 C at 2.55 Å, 3 Se at 2.92 Å and 3 Y at 3.44 Å [YC₃Se₃ octahedron, angles 80 to 95°]", "C": "6 Y at 2.55 Å", "Se": "6 Y at 2.92 Å"}, "lowest_mixture_of_other_formulas": [{"formula": "Y3CSe2", "space_group": "Fddd", "share_of_atoms": 0.625, "formation_energy_eV_per_atom": -1.649, "structure_is_by_analogy": true}, {"formula": "Y6C3Se2", "space_group": "C2/m", "share_of_atoms": 0.229, "formation_energy_eV_per_atom": -1.14, "structure_is_from": "Alexandria"}, {"formula": "Y3C4", "space_group": "P4/mnc", "share_of_atoms": 0.146, "formation_energy_eV_per_atom": -0.475, "structure_is_from": "the Materials Project"}], "energy_above_that_mixture_meV_per_atom": -49}, "structure": {"cell": {"a": 3.77, "c": 19.7}, "sites": [["Y", "6c", 0, 0, 0.2658], ["C", "3a", 0, 0, 0], ["Se", "3b", 0, 0, 0.5]], "relaxed_in": "r²SCAN", "before_relaxation": {"source": "a calculated one from the Alexandria database", "space_group": "R-3m", "cell": {"a": 3.775, "c": 19.78}, "sites": [["Y", "6c", 0, 0, 0.2658], ["C", "3a", 0, 0, 0], ["Se", "3b", 0, 0, 0.5]]}}, "notes_on_the_results": {"notes": ["With a gap as narrow as this crystal's, r²SCAN can put the wrong valley lowest, as it does in Ge.", "Through its 3 C and 3 Se, Y shares edges with 12 Y, and corners with 6 Y (Y–C/Se–Y 180°).", "The relaxed crystal is itself among the listed phases, one from Alexandria.", "No lower state came from starting with parallel spins.", "The band gap is indirect, from Γ to the zone-boundary point k = (0, 0.5, 1). The least direct gap lies at the zone-boundary point k = (0, 0.5, 1). Here k is in the reciprocal axes of the conventional cell.", "In r²SCAN, a gap as narrow as this crystal's is often half the real one, or less."]}, "run_times": {"relaxation_and_ground_state": ["The learned potential PET-MAD, first guess at the structure, which DFT may not use (4 atoms): 9 s on 4 vCPUs (Intel Xeon).", "r²SCAN single point, 4 runs (4 atoms): from 3 s (108 k-points, spin-polarised) to 10 s (400 k-points, spin-polarised, light settings) on 4 vCPUs, summing to 23 s.", "r²SCAN relaxation (4 atoms, 500 k-points, 4 steps): 11 s on 4 vCPUs (Intel Xeon).", "r²SCAN relaxation (4 atoms, 2,916 k-points, 4 steps): 7 s on 16 vCPUs (Intel Xeon 6975P-C).", "r²SCAN single point with band energies, 2 runs (4 atoms, 578 k-points): 6 s (bands at 8 k-points) and 11 s (bands at 300 k-points) on 4 vCPUs (AMD EPYC).", "Together these used 5.9 vCPU-minutes."]}}